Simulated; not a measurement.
{"formula": "Sc2Au8Zn", "space_group": "Immm", "property": "band gap", "method": {"name": "HSE06, without phonons or spin–orbit coupling", "program": "dft", "known_error": "In our tests HSE06 closed several narrow gaps, of up to 0.3 eV, and an optical one of 0.75 eV. A zero can also be false where the real crystal has a lower symmetry."}, "structure": {"cell": {"a": 4.717, "b": 6.417, "c": 13.092}, "sites": [["Sc", "4i", 0, 0, 0.1972], ["Au", "4g", 0, 0.2261, 0], ["Au", "4j", 0.5, 0, 0.3254], ["Au", "8l", 0, 0.2806, 0.3669], ["Zn", "2c", 0.5, 0.5, 0]], "relaxed_in": "r²SCAN", "starting_structure": "a calculated one from the Alexandria database"}, "values": {"band_gap_eV": 0.0, "band_gap_with_spin_orbit_eV": null}, "ground_state": {"method": "r²SCAN", "program": "dft", "energy_above_hull_meV_per_atom": 55, "band_gap_eV": 0.0, "band_gap_with_spin_orbit_eV": 0.0, "magnetic_order": "none"}, "notes_on_the_results": {"notes": ["HSE06 with spin–orbit coupling wasn't run, since so plain a metal would have no gap with it either."]}, "run_times": {"this_property": ["HSE06 single point with band energies (11 atoms, 72 k-points, bands at 7 k-points): 69 s on 16 vCPUs (Intel Xeon)."]}}